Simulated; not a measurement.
{"formula": "Pt5Ag2ZnB2", "space_group": "P4/mbm", "property": "Bader charges", "method": {"name": "r²SCAN, with Bader's analysis of the density", "program": "our DFT code", "known_error": "In our tests on over 100 crystals, our DFT code's and VASP's mean charges of an element differed by 0.01 e in the median, and by about 0.3 e at most, in perchlorates, where our DFT code's match a calculation with all the electrons."}, "notes": ["Sites are numbered by element in the order of the structure's list, and are given only where an element's atoms differ by 0.05 e or more.", "A Bader charge is not an oxidation state: in a salt it's usually smaller, and in an alloy it also counts how the atoms share the space.", "Our own script averages the atoms' charges, and gives any maximum of the density on a bond between two like atoms of a non-metal or metalloid to those atoms.", "Electrons between the atoms, as in an electride, count as an atom's unless the density has a maximum there.", "The values leave out spin–orbit coupling."], "structure": {"cell": {"a": 9.928, "c": 2.803}, "sites": [["Pt", "2c", 0, 0.5, 0.5], ["Pt", "8j", 0.0527, 0.2214, 0.5], ["Ag", "4g", 0.188, 0.688, 0], ["Zn", "2a", 0, 0, 0], ["B", "4g", 0.3702, 0.8702, 0]], "relaxed_in": "r²SCAN", "starting_structure": "a calculated one from the Alexandria database"}, "values": {"mean_charges_e": {"Pt": -0.4, "Ag": 0.33, "Zn": 0.54, "B": 0.39}, "charges_of_unlike_sites_e": {"Pt1": -0.24, "Pt2": -0.44}, "mean_basin_volumes_Å3": {"Pt": 17.2, "Ag": 14.6, "Zn": 10.7, "B": 6.1}}, "ground_state": {"method": "r²SCAN", "program": "our DFT code", "energy_above_hull_meV_per_atom": 52, "magnetic_order": "none"}, "run_times": {"this_property": ["Our DFT code, r²SCAN single point with Bader charges (20 atoms, 324 k-points): 35 s on 16 vCPUs (Intel Xeon)."]}}